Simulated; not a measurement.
{"formula": "Cs2ReClF5", "space_group": "I4mm", "property": "altermagnetism and spin splitting", "method": {"name": "r²SCAN", "program": "dft", "known_error": "Its classing of a given order agreed with a second analysis for all 137 antiferromagnets in our tests, so it is as sure as the calculated order and structure."}, "notes": ["In the calculated order, spins are opposed in all of the Re–Re pairs at 6.50 Å and in none at 6.87 Å. The real crystal's pattern can be another.", "The values leave out spin–orbit coupling.", "The remaining notes are on the crystal's structure and ground state.", "With spin–orbit coupling a gap in r²SCAN is usually too narrow, so it needn't be nearer the real one than the gap without.", "The magnetic orders were compared without spin–orbit coupling, which is strong on Re, and can change which is lowest.", "r²SCAN can choose the wrong magnetic order, or give one to a crystal that really has none."], "caution": "The crystal's structure or ground state is in some doubt; see the notes after the results.", "values": {"is_altermagnet": false, "largest_spin_moment_within_a_sphere_μB": 1.43}, "structure": {"cell": {"a": 6.872, "c": 8.625}, "sites": [["Cs", "4b", 0, 0.5, 0], ["Re", "2a", 0, 0, 0.2428], ["Cl", "2a", 0, 0, 0.9689], ["F", "2a", 0, 0, 0.4688], ["F", "8c", 0.202, 0.202, 0.2479]], "relaxed_in": "r²SCAN", "starting_structure": "a calculated one from the Alexandria database"}, "ground_state": {"method": "r²SCAN", "program": "dft", "energy_above_hull_meV_per_atom": 25, "magnetic_order": "antiferromagnetic"}, "notes_on_the_results": {"notes": ["It isn't an altermagnet, since a translation takes one spin's atoms to the other's, which makes the two spins' bands the same at every k-point. None of the orders that were searched is one.", "The remaining notes are on the crystal's structure and ground state.", "Without a U, the gap in r²SCAN of a compound with moments on an open d shell can be several times too narrow."]}}